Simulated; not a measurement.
{"molecule": "IrCp(NCMe)", "what": "The cross section and rate for the ionisation of (acetonitrile)(cyclopentadienyl)iridium by electrons, with its polarisability, in the gas", "formula": "C7H8IrN", "ligands": {"Cp": "cyclopentadienyl", "NCMe": "acetonitrile"}, "about": "Each species is calculated as one molecule in vacuum, in its lowest form found. Molecules are chosen to fill series, and some have never been made.", "note": "IrCp(NCMe) has 1 further Ir–C contact at a bonding distance (1.93 Å).", "series": ["The ions of MCp(NCMe), in the gas", "The ions of IrCpL (L neutral), in the gas"], "method": {"structure": "The lowest form found of the neutral, a singlet, from starts that the learned potential OrbMol-v2 proposed. It was relaxed in ωB97X-D3(BJ), in PySCF.", "cross_section": "The binary-encounter-Bethe (BEB) model of Kim and Rudd (Phys. Rev. A 50, 3954), a formula with no fitted constant, on the binding and kinetic energies of Hartree–Fock orbitals from PySCF 2.15.1. Those are in def2-TZVP. The level with the largest share (70%) of the orbital that ωB97X-D3(BJ)'s ion lacks is moved to ωB97M-V's vertical ionisation energy, as is any that lies above that, and the others keep Hartree–Fock's energies, which are often too deep. The rates depend strongly on those levels, so they're rougher than the peak. It's the total over all the ions that a collision gives, but leaves out excitation followed by autoionisation. Orbitals of like energies are listed together. Atoms beyond Ne have that basis uncontracted, and SBKJC core potentials, after Huo and Kim (Chem. Phys. Lett. 319, 576). Ionisation from those cores is left out.", "on_G₀W₀'s_levels": "The same sum, on ωB97X-D3(BJ)'s orbitals in that basis, with their binding energies from PySCF's G₀W₀ (density-fitted, by analytic continuation), and with no level moved. Each estimates a band of the photoelectron spectrum, without spin–orbit coupling, though beyond about 20 eV a real band often breaks up into satellites. Levels that DFT puts deeper than 40 eV only keep DFT's energies, and are marked so. A level's make-up is Löwdin's, in the free atoms' orbitals.", "dipole_and_polarisability": "ωB97M-V without its VV10 term, in PySCF, with all electrons in x2c-TZVPPall and diffuse functions. The polarisability is the electronic part alone, from the dipole in small static fields."}, "checks_against_measurements": ["On 1 measured peak cross section of a transition metal's compound, BEB on Hartree–Fock's levels is off by 0.30 Å² (2.0%), but that is too few to judge. BEB on G₀W₀'s levels is off by 9.7%.", "The rates, and the cross sections away from the peak, aren't checked.", "On 23 measured first photoelectron bands of transition metals' compounds (mostly closed shells), G₀W₀ is off by a mean of 0.25 eV (2.6%) and at most 0.7 eV, which passes the limit of 5% that was set beforehand. Their deeper levels aren't checked.", "On 16 measured polarisabilities (of hydrides, halides, three metallocenes and OsO4), ωB97M-V is off by a mean of 0.31 Å³ (3.6%), which passes the limit of 6% that was set beforehand, as do its trends. It had no case like this one, so this counts as unchecked."], "vertical_ionisation_energy_eV": {"ωB97M-V": 7.74, "PBE0-D3(BJ)": 7.62, "r²SCAN-D4": 7.54, "B2GP-PLYP-D3(BJ)": 7.75}, "Hartree–Fock_orbitals_[binding_eV,kinetic_eV,electrons]": [[8.2, 38.9, 2, "moved to the ionisation energy"], [9.7, 49.5, 2], [10.2, 55.1, 2], [10.3, 33.7, 2], [10.4, 56.0, 2], [11.8, 41.9, 2], [12.5, 36.1, 2], [13.0, 43.4, 2], [15.1, 35.8, 6], [15.5, 33.1, 2], [15.7, 29.8, 4], [16.2, 33.6, 2], [16.8, 33.5, 2], [18.7, 43.4, 2], [20.1, 27.3, 2], [20.9, 36.0, 4], [26.8, 39.4, 4], [27.2, 41.8, 2], [32.2, 50.6, 2], [33.1, 41.9, 2], [66.5, 60.0, 6], [114.0, 45.7, 2], [306.4, 435.9, 14], [423.3, 602.2, 2]], "BEB_cross_section_Å²": {"8 eV": 0.0541, "10 eV": 0.521, "12 eV": 1.67, "15 eV": 3.85, "20 eV": 8.37, "30 eV": 15.2, "50 eV": 21.1, "70 eV": 22.4, "100 eV": 21.9, "200 eV": 17.6, "500 eV": 10.4, "1000 eV": 6.36}, "its_peak": {"eV": 76, "Å²": 22.4}, "BEB_rate_coefficient_for_Maxwellian_electrons_m³_per_s": {"kT = 2 eV": {"value": 8.9e-16, "with_the_methods'_highest_and_lowest_ionisation_energies": [8.9e-16, 9.6e-16]}, "kT = 3 eV": {"value": 5.8e-15, "with_the_methods'_highest_and_lowest_ionisation_energies": [5.8e-15, 6.1e-15]}, "kT = 5 eV": {"value": 3.3e-14, "with_the_methods'_highest_and_lowest_ionisation_energies": [3.3e-14, 3.3e-14]}, "kT = 10 eV": {"value": 1.6e-13, "with_the_methods'_highest_and_lowest_ionisation_energies": [1.6e-13, 1.6e-13]}}, "on_G₀W₀'s_levels": {"G₀W₀_levels_[binding_eV,kinetic_eV,electrons,make-up]": [[7.8, 44.8, 2, "46% C 2p, 31% N 2p"], [8.1, 48.3, 2, "61% Ir 5d"], [8.3, 53.3, 4, "84% Ir 5d"], [10.1, 36.1, 2, "69% C 2p"], [10.8, 42.7, 2, "50% C 2p, 26% Ir 5d"], [11.7, 44.6, 2, "37% C 2p, 37% N 2p"], [12.1, 38.4, 2, "43% C 2p, 23% N 2p"], [13.6, 38.9, 6, "65% C 2p"], [14.3, 28.3, 2, "70% C 2p, 20% H 1s"], [14.4, 32.6, 2, "65% C 2p, 28% H 1s"], [14.7, 34.4, 2, "67% C 2p, 25% H 1s"], [14.8, 29.1, 2, "58% C 2p, 23% H 1s"], [15.1, 32.1, 2, "64% C 2p"], [16.6, 43.1, 2, "37% C 2p, 20% C 2s"], [18.1, 27.5, 2, "51% C 2p, 28% H 1s"], [18.5, 36.9, 4, "48% C 2p, 26% C 2s"], [23.3, 41.2, 6, "52% C 2s, 26% C 2p"], [27.1, 52.2, 2, "39% C 2s, 30% N 2s"], [27.9, 41.8, 2, "49% C 2s, 22% C 2p"], [59.0, 60.8, 4, "99% Ir 5p", "DFT's"], [60.3, 59.9, 2, "96% Ir 5p", "DFT's"], [102.7, 46.8, 2, "96% Ir 5s", "DFT's"], [280.4, 435.5, 14, "99% C 1s", "DFT's"], [392.1, 601.5, 2, "100% N 1s", "DFT's"]], "BEB_cross_section_Å²": {"8 eV": 0.0459, "10 eV": 1.24, "12 eV": 2.86, "15 eV": 5.84, "20 eV": 11.5, "30 eV": 19.3, "50 eV": 25.4, "70 eV": 26.6, "100 eV": 25.7, "200 eV": 20.4, "500 eV": 11.9, "1000 eV": 7.24}, "its_peak": {"eV": 72, "Å²": 26.6}, "BEB_rate_coefficient_for_Maxwellian_electrons_m³_per_s": {"kT = 2 eV": 1.5e-15, "kT = 3 eV": 9e-15, "kT = 5 eV": 4.6e-14, "kT = 10 eV": 2.1e-13}, "agreement": "Its first level, at 7.75 eV, is within 1% of ωB97M-V's vertical ionisation energy without its spin–orbit shift. Its peak is 19% above that on Hartree–Fock's levels, and its rate at kT = 3 eV is 55% above theirs."}, "in_ωB97M-V": {"dipole_moment_D": 2.78, "mean_polarisability_Å³": 17.6}, "atoms_in_ωB97X-D3(BJ)_Å": "Ir 0.000 0.000 0.000; C 2.169 -0.429 -0.412; C 1.569 -1.376 0.512; C 1.216 -0.693 1.715; C 1.420 0.696 1.455; C 2.076 0.844 0.166; H 2.555 -0.666 -1.402; H 1.484 -2.449 0.341; H 0.795 -1.133 2.616; H 1.201 1.511 2.144; H 2.375 1.788 -0.287; C -3.309 -0.273 0.153; C -1.910 -0.005 -0.279; N -1.373 0.494 -1.316; H -3.967 -0.431 -0.715; H -3.353 -1.141 0.824; H -3.675 0.603 0.712", "run_times": ["ωB97X-D3(BJ) relaxations of a neutral species, with its vibrations, and its single points in four functionals and with spin–orbit coupling, and its ions at that structure, its Hartree–Fock orbitals and its dipole in small fields, in PySCF (17 atoms): 5,198 s on 8 vCPUs (AMD EPYC).", "ωB97X-D3(BJ) single points of a neutral and its cation, with the neutral's Hartree–Fock orbitals and G0W0 levels, in PySCF (17 atoms): 145 s on 8 vCPUs (AMD EPYC)."]}